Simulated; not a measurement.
{"formula": "Cs3Ac(AsO4)2", "space_group": "P-3m1", "property": "orbital make-up of the electronic states", "method": {"name": "r²SCAN, with Löwdin's projections of the states", "program": "our DFT code", "known_error": "In our tests on 61 crystals, our DFT code and VASP agreed within 0.05 eV on a centre and 1 point on a share nine times in ten, but another choice of orbitals often changes a share by 10 to 60% of itself, and typically moves a centre by 0.1 eV, or by 0.3 for an early metal's d and 0.7 for a metal's p."}, "notes": ["Our DFT code projects the states on free atoms' orbitals, made orthogonal by Löwdin's method, and our own script averages over energy, so counts and shares are approximate.", "A shell's centre is the mean energy of the middle 80% of its filled states, over all its element's atoms, and its marks are the means around their 10% and 90% points. Its count includes its share of the bonds, so a formally empty shell has one too.", "What a shell has below the lowest energy that is counted, as in the 2s bands of N, O and F, is left out, so its count can be short.", "Energies are from the valence-band top, and states are counted down to −12 eV, or −17 for Cs 5p and As 4s. A shell may have gaps between its marks, so its centre is a mean and needn't be a level. Weight in a distant band can pull a mark far out, and the centre too.", "The shares of the highest filled and the lowest empty state are means over any states that are degenerate with them. Those within 0.3 eV can differ, since a flatter band nearby can outweigh that state.", "The empty d shell of Cs isn't projected on, so the other atoms' shares take in part of that weight.", "The d shell of Ac is wide enough to take in part of the neighbours' states, so its weight in the filled states can be too high.", "The f shell of Ac is empty in the free atom, so its count is mixed in from other states, and its weight in the filled states depends much on the projection.", "These states are calculated without spin–orbit coupling, which would split Cs 5p.", "The remaining notes are on the crystal's structure and ground state.", "The gap in r²SCAN is typically 20 to 30% too narrow, by our tests."], "caution": "Some of these results are doubtful; see the notes after them.", "values": {"filled_shells": {"Cs 5p": {"electrons_per_atom": 5.9, "centre_eV": -6.55, "lower_mark_eV": -7.0, "upper_mark_eV": -5.8}, "Ac 6d": {"electrons_per_atom": 1.2, "centre_eV": -2.95, "lower_mark_eV": -7.0, "upper_mark_eV": -1.0}, "Ac 5f": {"electrons_per_atom": 0.5, "centre_eV": -2.14, "lower_mark_eV": -5.9, "upper_mark_eV": -0.6}, "As 4s": {"electrons_per_atom": 0.5, "centre_eV": -7.51, "lower_mark_eV": -9.0, "upper_mark_eV": -6.6}, "As 4p": {"electrons_per_atom": 1.2, "centre_eV": -3.9, "lower_mark_eV": -5.2, "upper_mark_eV": -2.8}, "O 2p": {"electrons_per_atom": 4.9, "centre_eV": -1.65, "lower_mark_eV": -4.8, "upper_mark_eV": -0.2}}, "shares_within_0.3_eV_of_the_valence_band_top_percent": {"O 2p": 96, "the rest": 2}, "shares_within_0.3_eV_of_the_conduction_band_bottom_percent": {"O 2p": 10, "As 4s": 7, "Ac 6d": 2, "As 4p": 1, "the rest": 80}, "shares_of_the_highest_filled_state_percent": {"O 2p": 97, "the rest": 2}, "shares_of_the_lowest_empty_state_percent": {"O 2p": 8, "As 4s": 6, "Ac 6d": 1, "As 4p": 1, "the rest": 83}}, "structure": {"cell": {"a": 6.235, "c": 8.689}, "sites": [["Cs", "1a", 0, 0, 0], ["Cs", "2d", "1/3", "2/3", 0.2537], ["Ac", "1b", 0, 0, 0.5], ["As", "2d", "1/3", "2/3", 0.7365], ["O", "2d", "1/3", "2/3", 0.9278], ["O", "6i", 0.1855, 0.8145, 0.6674]], "relaxed_in": "r²SCAN", "starting_structure": "a calculated one from the Alexandria database"}, "ground_state": {"method": "r²SCAN", "program": "our DFT code", "energy_above_hull_meV_per_atom": 1, "magnetic_order": "none"}, "notes_on_the_results": {"notes": ["The highest energy at which Cs 5p holds most of the states is −6.01 eV, and the next band begins 1.45 eV above that.", "The rest of the states lies in shells that aren't named, such as most elements' outer s, or in no orbital, as between the atoms. At the conduction-band bottom it is so large that the named shells are a poor description. Most metals' empty p shells aren't projected on, so their neighbours' counts and shares take in part of that weight."]}, "run_times": {"this_property": ["Our DFT code, r²SCAN single point with density of states (14 atoms, 75 k-points, 847-point k-mesh for the density of states): 32 s on 16 vCPUs (Intel Xeon)."]}}